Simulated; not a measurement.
{"formula": "MgGaBi", "space_group": "F-43m", "property": "relaxed structure and formation energy", "method": {"name": "r²SCAN+rVV10", "program": "our DFT code"}, "notes": ["A learned potential took the relaxation's first steps, and DFT finished it. No distortion of lower symmetry was looked for, except any that an order of spins or orbitals brings, so the crystal may be unstable against one.", "The hull is built from a list of measured and predicted phases of these elements, in the same method. Most of those were relaxed by a learned potential and then loosely by DFT, which in a few left the potential's cell as it was.", "Without spin–orbit coupling, which lowers free atoms of Tl, Pb, Bi and Po, the cohesive energy is too high.", "The formation energy is relative to hcp Mg, α-Ga and rhombohedral Bi.", "Our list of phases has no other structure of this formula, so none was compared.", "Without spin–orbit coupling, the gap in r²SCAN+rVV10 of a compound of Pb, Bi or Po can be far wider than the real one, as it is in PbTe and Bi₂Te₃.", "With spin–orbit coupling a gap in r²SCAN+rVV10 is usually too narrow, so it needn't be nearer the real one than the gap without."], "caution": "Some of these results are doubtful; see the notes after them.", "values": {"formation_energy_eV_per_atom": -0.018, "energy_above_hull_meV_per_atom": 155, "cohesive_energy_eV_per_atom": 2.48, "band_gap_eV": 0.28, "gap_is_direct": false, "least_direct_gap_eV": 0.38, "density_g_per_cm3": 6.37, "volume_Å3_per_atom": 26.32, "magnetic_order": "none", "formation_energy_with_spin_orbit_eV_per_atom": 0.0, "band_gap_with_spin_orbit_eV": 0.0, "states_at_fermi_level_with_spin_orbit_per_eV_per_atom": 0.019, "dimensions_of_bonding": 3, "is_polar": false, "nearest_neighbours_Å": {"Mg–Bi": 2.95, "Mg–Ga": 2.95}, "neighbours": {"Mg": "4 Ga at 2.95 Å and 4 Bi at 2.95 Å", "Ga": "4 Mg at 2.95 Å and 6 Bi at 3.40 Å", "Bi": "4 Mg at 2.95 Å and 6 Ga at 3.40 Å"}, "lowest_mixture_of_other_formulas": [{"formula": "Mg3Bi2", "space_group": "P-3m1", "share_of_atoms": 0.556, "formation_energy_eV_per_atom": -0.31, "structure_is_from": "the Materials Project"}, {"formula": "Ga", "share_of_atoms": 0.333}, {"formula": "Bi", "share_of_atoms": 0.111}], "energy_above_that_mixture_meV_per_atom": 155}, "structure": {"cell": {"a": 6.81}, "sites": [["Mg", "4a", 0, 0, 0], ["Ga", "4c", 0.25, 0.25, 0.25], ["Bi", "4d", 0.75, 0.75, 0.75]], "relaxed_in": "r²SCAN+rVV10", "before_relaxation": {"source": "a calculated one from the Alexandria database", "space_group": "F-43m", "cell": {"a": 6.907}, "sites": [["Mg", "4a", 0, 0, 0], ["Ga", "4c", 0.25, 0.25, 0.25], ["Bi", "4d", 0.75, 0.75, 0.75]]}}, "notes_on_the_results": {"notes": ["The values with spin–orbit coupling rest on a further run, with no atom moved. All the others leave it out. In our tests on six compounds, our DFT code and VASP differed by 0.01 eV per atom on average in the coupling's effect on the formation energy. The states at the Fermi level that it has with the coupling are averaged over about 0.1 eV, and the mesh of k-points doesn't resolve so few. The states vary steeply with energy near the Fermi level, so their average can be far from the density at that level itself.", "With a gap as narrow as this crystal's, r²SCAN+rVV10 can put the wrong valley lowest, as it does in Ge.", "No moments survive from a start with parallel spins.", "The band gap is indirect, from a point near k = (0.36, 0.36, 0) to a point near k = (0.57, 0.5, 0.42). The least direct gap lies at a point near k = (0.36, 0.36, 0). Here k is in the reciprocal axes of the conventional cell.", "With spin–orbit coupling it has no gap, as the valence and conduction bands overlap by at least 0.04 eV."], "on_the_method": {"known_error": "On compounds with a large volume per atom in our tests, it missed measured formation enthalpies by 0.06 eV per atom and volumes by 1.7% on average. Its competing phases and elements may have used any of our builds. Put on one zero, their energies agreed within 0.13 meV per atom in nine of ten, but about one magnetic run in fifty ended in another state."}}, "run_times": {"relaxation_and_ground_state": ["The learned potential PET-MAD, first guess at the structure, which DFT may not use (3 atoms): 11 s on 4 vCPUs (Intel Xeon).", "Our DFT code, r²SCAN+rVV10 single point, 3 runs (3 atoms): from 3 s (5×5×5 k-mesh) to 5 s (8×8×8 k-mesh) on 4 vCPUs, summing to 12 s.", "Our DFT code, r²SCAN+rVV10 relaxation (3 atoms, 6×6×6 k-mesh, 5 steps): 5 s on 4 vCPUs (AMD EPYC).", "Our DFT code, r²SCAN+rVV10 single point with band energies, 6 runs (3 atoms, 7×7×7 k-mesh): from 3 s (bands at 15 k-points) to 7 s (bands at 49 k-points) on 4 vCPUs, summing to 32 s.", "Our DFT code, r²SCAN+rVV10+SOC single point with band energies (3 atoms, 5×5×5 k-mesh, bands at 10 k-points): 4 s on 4 vCPUs (AMD EPYC).", "Our DFT code, r²SCAN+rVV10+SOC single point with density of states (3 atoms, 12×12×12 k-mesh): 19 s on 16 vCPUs (Intel Xeon).", "Together these used 9.3 vCPU-minutes."]}}